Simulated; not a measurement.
{"formula": "V2GaN", "space_group": "P6_3/mmc", "property": "magnetic ground state among collinear orders", "method": {"name": "r²SCAN", "program": "dft", "known_error": "On metals of V to Ni other than oxides and halides in our tests, it told rightly whether a magnet has a net moment or is an antiferromagnet in 82 of 96, made strong magnets' net moments 14% too large on average, and gave moments to 13 of 22 that have no magnetic order. Its competing phases and elements may have used any of our builds. Put on one zero, their energies agreed within 0.13 meV per atom in nine of ten, but about one magnetic run in fifty ended in another state."}, "notes": ["The moments are spins alone, and a site's is that within a sphere whose radius is about 0.4 of its atom's shortest bond.", "Plain r²SCAN's moments in the antiferromagnetic metals that we tested were about right where the measured ones are large, but 1 to 2 μB too high where those are about 2 μB or less. Plain r²SCAN also gives moments, small or large, to many metals that have no magnetic order."], "caution": "Some of these results are doubtful; see the notes after them.", "structure": {"cell": {"a": 2.876, "c": 13.023}, "sites": [["V", "4f", "1/3", "2/3", 0.587], ["Ga", "2c", "1/3", "2/3", 0.25], ["N", "2a", 0, 0, 0]], "relaxed_in": "r²SCAN", "starting_structure": "a calculated one from the Materials Project"}, "values": {"magnetic_order": "antiferromagnetic", "kind_of_order_is_decided_in_this_method": true, "net_moment_μB_per_formula_unit": 0.0, "site_moments_μB": {"V": [0.81, -0.81]}, "list_of_orders": [{"order": "the ground state's order (spins opposed in 1/3 of the V–V pairs at 2.81 Å and all at 4.02 Å)", "energy_meV_per_magnetic_atom": -20}, {"order": "spins opposed in 2/3 of the V–V pairs at 2.81 Å and none at 4.02 Å (0.6 μB on V)", "energy_meV_per_magnetic_atom": -8.8}, {"order": "parallel spins (0.1 μB on V)", "energy_meV_per_magnetic_atom": 0}]}, "ground_state": {"method": "r²SCAN", "program": "dft", "energy_above_hull_meV_per_atom": 7}, "notes_on_the_results": {"notes": ["By their coarse meshes of k-points, the list's energies can be several meV off.", "Spins are opposed in 1/3 of the V–V pairs at 2.81 Å and in 2/3 at 2.88 Å. The pairs that N bridges at over 140° are V–N–V at 4.02 Å (180°), all opposed.", "This is the lowest state found from 17 collinear starts. The list's distances and energies, per V, are from rougher runs with fewer k-points, on one structure close to the final one. With the two compared states relaxed and with the full k-points, this state lies 10.4 meV per V below the state without moments.", "In its magnetic order, a distortion strains the crystal by up to 0.3% and shifts atoms by up to 0.01 Å, which is averaged out in the structure that is given."]}}